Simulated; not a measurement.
{"formula": "AlGeO3", "space_group": "P-31m", "property": "surface energy and band edges", "of": {"face": "(0 0 0 1)", "termination": "Ge, with 3 O at 0.65 Å beneath it as cut"}, "method": {"name": "r²SCAN on a slab, with HSE06 for the band edges that are marked so", "program": "dft", "known_error": "In our tests on ten faces, ionisation energies were on average 0.4 eV off in HSE06 and 0.8 in r²SCAN, and up to 1.1 and 1.7 too low (MgO), and seven faces' affinities 0.3 and 0.4 eV off on average, and up to 0.9 and 1.2; the surface energy is untested."}, "notes": ["The band edges given are the crystal's own.", "Broken Ge–Ge bonds may be left dangling, and a face that rebonds can have a far lower energy and other band edges.", "The surface stress is rough: in our test on one face of a metal, it went from 0.8 to 1.9 N/m with the mesh and the thickness.", "The cut breaks 5.0 Ge–Ge (2.41 Å) bonds per nm², for the two new faces together.", "The slab is bare and stoichiometric. A learned potential (PET-OMat) chose its cut and starting positions, from which r²SCAN relaxed it, with its middle held. A reconstruction may have been missed.", "The remaining notes are on the crystal's structure and ground state.", "The gap in r²SCAN is typically 20 to 30% too narrow, by our tests."], "caution": "Some of these results are doubtful; see the notes after them.", "values": {"surface_energy_J_per_m2": 1.42, "ionisation_energy_eV": 6.5, "electron_affinity_eV": 2.39, "ionisation_energy_hse06_eV": 6.84, "electron_affinity_hse06_eV": 1.8, "work_function_eV": 5.43, "gap_at_face_eV": 0.0, "tensile_surface_stress_averaged_over_directions_N_per_m": -0.5, "outer_atoms_move_out_from_slab_middle_A": {"Ge": 0.04}}, "structure": {"cell": {"a": 4.822, "c": 5.785}, "sites": [["Al", "2c", "1/3", "2/3", 0], ["Ge", "2e", 0, 0, 0.2916], ["O", "6k", 0.3446, 0, 0.1798]], "relaxed_in": "r²SCAN", "starting_structure": "a calculated one from the Open Quantum Materials Database", "slab": {"atoms": 40, "thickness_A": 23.1, "surface_cell": {"a": 4.82, "b": 4.82, "gamma": 120.0}}}, "ground_state": {"method": "r²SCAN", "program": "dft", "energy_above_hull_meV_per_atom": 19, "magnetic_order": "none"}, "notes_on_the_results": {"notes": ["The face has states of its own at the Fermi level. Moments or a larger reconstruction could open a gap and lower the energy.", "HSE06 was run on a mesh that is coarse for a slab with no gap, so its band edges are less sure."]}, "run_times": {"this_property": ["The learned potential PET-OMat, first guess at the structure, which DFT may not use (10 atoms): 14 s on 4 vCPUs (AMD EPYC).", "The learned potential PET-OMat, screening and relaxations of candidate slabs, 3 runs (at most 128 atoms): from 57 s (1 face) to 5.7 min (14 faces) on 16 vCPUs, summing to 8.5 min.", "r²SCAN relaxation in a fixed cell, 3 runs (cell with vacuum): from 13 s (30 atoms, 16 k-points, 6 steps) to 29 s (30 atoms, 64 k-points, 2 steps) on 4 vCPUs, summing to 60 s.", "r²SCAN relaxation in a fixed cell, 4 runs (cell with vacuum): from 13 s (30 atoms, 12 k-points, 5 steps) to 32 s (80 atoms, 6 k-points, 8 steps) on 16 vCPUs (AMD EPYC), summing to 82 s.", "r²SCAN single point, 9 runs: from 6 s (10 atoms, 120 k-points) to 87 s (40 atoms, 144 k-points, cell with vacuum) on 4 vCPUs, summing to 3.9 min.", "r²SCAN single point, 3 runs (cell with vacuum): from 17 s (50 atoms, 20 k-points) to 23 s (80 atoms, 12 k-points) on 16 vCPUs (AMD EPYC), summing to 57 s.", "HSE06 single point with band energies (10 atoms, 4×4×4 k-mesh, bands at 1 k-point): 11 s on 16 vCPUs (AMD EPYC).", "r²SCAN single point with band energies, 2 runs (10 atoms, bands at 1 k-point): 3 s (81 k-points) and 6 s (4×4×4 k-mesh) on 4 vCPUs (AMD EPYC).", "r²SCAN single point with band energies, 2 runs (cell with vacuum): 41 s (50 atoms, 20 k-points, bands at 38 k-points) and 45 s (80 atoms, 12 k-points, bands at 22 k-points) on 16 vCPUs (AMD EPYC).", "HSE06 single point, 3 runs (cell with vacuum): from 92 s (30 atoms, 25 k-points) to 6.0 min (50 atoms, 6 k-points) on 16 vCPUs (AMD EPYC), summing to 9.8 min.", "Together these used 6.3 vCPU-hours.", "These runs were for 3 cuts of its faces together."]}}